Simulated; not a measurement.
{"formula": "Gd2O2Se", "space_group": "P6_3/mmc", "property": "magnetic ground state among collinear orders", "method": {"name": "r²SCAN", "program": "dft", "known_error": "On compounds whose moments are Gd's in our tests, it told rightly whether a magnet has a net moment or is an antiferromagnet in 74 of 88, and gave a net moment to 14 of the 68 antiferromagnets. Its competing phases and elements may have used any of our builds. Put on one zero, their energies agreed within 0.13 meV per atom in nine of ten, but about one magnetic run in fifty ended in another state."}, "notes": ["The moments are spins alone, and a site's is that within a sphere whose radius is about 0.4 of its atom's shortest bond.", "The gap in r²SCAN is typically 20 to 30% too narrow, by our tests."], "caution": "Some of these results are doubtful; see the notes after them.", "values": {"magnetic_order": "antiferromagnetic", "kind_of_order_is_decided_in_this_method": true, "net_moment_μB_per_formula_unit": 0.0, "site_moments_μB": {"Gd": [6.86, -6.86]}, "list_of_orders": [{"order": "the ground state's order (spins opposed in 2/3 of the Gd–Gd pairs at 3.66 Å, all at 4.03 Å and 1/3 at 5.60 Å)", "energy_meV_per_magnetic_atom": -5.3}, {"order": "spins opposed in 2/3 of the Gd–Gd pairs at 3.66 Å, none at 4.03 Å and 2/3 at 5.60 Å", "energy_meV_per_magnetic_atom": -4.5}, {"order": "spins opposed in 1/3 of the Gd–Gd pairs at 3.66 Å, all at 4.03 Å and 1/3 at 5.60 Å", "energy_meV_per_magnetic_atom": -4.5}, {"order": "spins opposed in all of the Gd–Gd pairs at 3.66 Å, all at 4.03 Å and all at 5.60 Å", "energy_meV_per_magnetic_atom": -4.2}, {"order": "parallel spins", "energy_meV_per_magnetic_atom": 0}]}, "structure": {"cell": {"a": 3.883, "c": 13.855}, "sites": [["Gd", "4f", "1/3", "2/3", 0.1045], ["O", "4f", "1/3", "2/3", 0.5627], ["Se", "2b", 0, 0, 0.25]], "relaxed_in": "r²SCAN", "starting_structure": "a calculated one from the Alexandria database"}, "ground_state": {"method": "r²SCAN", "program": "dft", "energy_above_hull_meV_per_atom": 5}, "notes_on_the_results": {"notes": ["By their coarse meshes of k-points, the list's energies can be several meV off.", "The crystal lies 5 meV per atom above another structure of this formula, a measured one (COD 2310835) in space group P-3m1.", "Spins are opposed in 2/3 of the Gd–Gd pairs at 3.66 Å and in 2/3 at 3.88 Å.", "This is the lowest state found from nine collinear starts. The list's distances and energies, per Gd, are from rougher runs with fewer k-points, on the structure relaxed from parallel spins. With the full k-points, and relaxed only where that promised a gain, this state lies 5.3 meV per Gd below parallel spins. Relaxing this order promised next to no gain, so its structure is the one to which the parallel start relaxed. The list leaves out further states, from −3.7 up."]}}